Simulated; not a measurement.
{"formula": "MgVF6", "space_group": "C2", "property": "orbital make-up of the electronic states", "method": {"name": "r²SCAN+U (U = 1 eV on V), with Löwdin's projections of the states", "program": "our DFT code", "known_error": "In our tests on eleven compounds of Cr to Ni, VASP's U, which acts on other orbitals than our DFT code's, gave the d states 1 to 9 points more of the valence edge, in one made the lowest empty state another band's, and moved the d states' centre up by up to 0.4 eV and the anion's p down by up to 0.6 in the five where those were compared, while another choice of orbitals often changes a share by 10 to 60% of itself."}, "notes": ["Our DFT code projects the states on free atoms' orbitals, made orthogonal by Löwdin's method, and our own script averages over energy, so counts and shares are approximate.", "A shell's centre is the mean energy of the middle 80% of its filled states, over all its element's atoms, and its marks are the means around their 10% and 90% points. Its count includes its share of the bonds, so a formally empty shell has one too.", "What a shell has below the lowest energy that is counted, as in the 2s bands of N, O and F, is left out, so its count can be short.", "Energies are from the valence-band top, and states are counted down to −12 eV. A shell may have gaps between its marks, so its centre is a mean and needn't be a level. Weight in a distant band can pull a mark far out, and the centre too.", "The U lowers the filled states of the shell that it acts on and raises the empty ones, so these figures depend on its size.", "The shares of the highest filled and the lowest empty state are means over any states that are degenerate with them. Those within 0.3 eV can differ, since a flatter band nearby can outweigh that state.", "The rest of the states lies in shells that aren't named, such as most elements' outer s, or in no orbital, as between the atoms. Most metals' empty p shells aren't projected on, so their neighbours' counts and shares take in part of that weight.", "The remaining notes are on the crystal's structure and ground state.", "In our tests on five chlorides and bromides, the gap in r²SCAN with a U was up to 1.5 eV too narrow. We have tested no fluoride, whose gap may be several eV too narrow.", "r²SCAN+U can choose the wrong magnetic order, or give one to a crystal that really has none.", "A U can give moments to a compound with one d electron that really has none, as it does the metal SrVO₃, and VO₂, whose ions really pair.", "With a U, an order of the d orbitals can distort a crystal far more than it really does."], "caution": "The crystal's structure or ground state is in some doubt; see the notes after the results.", "values": {"filled_shells": {"V 3d": {"electrons_per_atom": 2.7, "centre_eV": -4.21, "lower_mark_eV": -6.3, "upper_mark_eV": -0.1}, "F 2p": {"electrons_per_atom": 5.6, "centre_eV": -4.16, "lower_mark_eV": -5.9, "upper_mark_eV": -2.8}}, "shares_within_0.3_eV_of_the_valence_band_top_percent": {"V 3d": 69, "F 2p": 29, "the rest": 2}, "shares_within_0.3_eV_of_the_conduction_band_bottom_percent": {"V 3d": 79, "F 2p": 19, "the rest": 2}, "shares_of_the_highest_filled_state_percent": {"V 3d": 66, "F 2p": 33, "the rest": 1}, "shares_of_the_lowest_empty_state_percent": {"V 3d": 80, "F 2p": 17, "the rest": 3}, "other_spins_edge_below_the_valence_band_top_eV": 2.62, "other_spins_edge_above_the_conduction_band_bottom_eV": 0.75, "top_and_bottom_have_opposite_spins": false}, "structure": {"cell": {"a": 4.869, "b": 8.257, "c": 4.569, "beta": 90.59}, "sites": [["Mg", "2a", 0, 0, 0], ["V", "2b", 0, 0.663, 0.5], ["F", "4c", 0.1393, 0.825, 0.2638], ["F", "4c", 0.1682, 0.5179, 0.2581], ["F", "4c", 0.1887, 0.1583, 0.258]], "relaxed_in": "r²SCAN+U (U = 1 eV on V)", "starting_structure": "a calculated one from the Alexandria database"}, "ground_state": {"method": "r²SCAN+U", "program": "our DFT code", "energy_above_hull_meV_per_atom": 19, "magnetic_order": "ferromagnetic", "kind_of_order_is_decided_in_this_method": false}, "notes_on_the_results": {"notes": ["The remaining notes are on the crystal's structure and ground state.", "The crystal's relaxation began in space group P312 with 8 atoms in the primitive cell, and didn't keep that symmetry.", "The crystal lies 19 meV per atom above another structure of this formula, one from the Materials Project in space group P-1.", "The magnetic order is undecided, since the lowest states are too close to rank with confidence.", "The gap depends on the order: in r²SCAN+U and on the same k-points, another state, with opposed spins and no net moment, has a gap that is 0.13 eV wider.", "The electrons with a U may settle in several states, and this is the lowest that a search found in this cell."]}, "run_times": {"this_property": ["Our DFT code, r²SCAN+U single point with density of states (8 atoms, 6×6×6 k-mesh, 2,028-point k-mesh for the density of states, spin-polarised): 81 s on 16 vCPUs (Intel Xeon)."]}}